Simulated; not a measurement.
{"formula": "Y2Zn3Ge", "space_group": "Fmmm", "property": "surface energy and work function", "of": {"face": "(0 0 1)", "termination": "half a plane of Y, with ZnGe at 1.26 Å beneath it as cut"}, "method": {"name": "r²SCAN on a slab", "program": "dft", "known_error": "In our r²SCAN tests, work functions were 0.2 eV too low on average and up to 0.7 (37 faces of 16 crystals), and five elements' mean surface energies within 21% of measurement; compounds' are untested."}, "notes": ["The surface stress is rough: in our test on one face of a metal, it went from 0.8 to 1.9 N/m with the mesh and the thickness.", "The cut leaves half of one plane on each side, and a face that ends in a whole plane can have very different values.", "The cut breaks 25.1 Y–Zn (3.11 Å), 12.5 Y–Ge (3.10 Å), 6.3 Zn–Ge (2.52 Å) and 3.1 Y–Y (3.69 Å) bonds per nm², for the two new faces together.", "The slab is bare and stoichiometric. A learned potential (PET-OMat) chose its cut and starting positions, from which r²SCAN relaxed it, with its middle held. A reconstruction may have been missed, and no other thickness was tried."], "structure": {"cell": {"a": 7.387, "b": 8.637, "c": 14.954}, "sites": [["Y", "8f", 0.25, 0.25, 0.25], ["Y", "8g", 0.249, 0, 0], ["Zn", "8i", 0, 0, 0.1651], ["Zn", "16m", 0, 0.2492, 0.0823], ["Ge", "8i", 0, 0, 0.3333]], "relaxed_in": "r²SCAN", "starting_structure": "a calculated one from the Alexandria database", "slab": {"atoms": 48, "thickness_A": 15.0, "surface_cell": {"a": 5.68, "b": 11.37, "gamma": 81.1}}}, "values": {"surface_energy_J_per_m2": 1.59, "work_function_eV": 2.98, "tensile_surface_stress_averaged_over_directions_N_per_m": 1.1, "outer_atoms_move_out_from_slab_middle_A": {"Y": {"least": -0.35, "greatest": -0.16}}}, "ground_state": {"method": "r²SCAN", "program": "dft", "energy_above_hull_meV_per_atom": 20, "magnetic_order": "none"}, "notes_on_the_results": {"notes": ["Another cut of this face gives 1.62 J/m², as the mean of its two sides."]}, "run_times": {"this_property": ["The learned potential PET-OMat, first guess at the structure, which DFT may not use (12 atoms): 8 s on 4 vCPUs (AMD EPYC).", "The learned potential PET-OMat, screening and relaxations of candidate slabs, 3 runs (at most 112 atoms): from 1.8 min (1 face) to 6.2 min (13 faces) on 16 vCPUs, summing to 9.9 min.", "r²SCAN relaxation in a fixed cell, 5 runs (cell with vacuum): from 31 s (36 atoms, 25 k-points, 4 steps) to 2.3 min (48 atoms, 28 k-points, 7 steps) on 16 vCPUs (AMD EPYC), summing to 4.5 min.", "r²SCAN single point, 9 runs: from 13 s (12 atoms, 1,024 k-points) to 92 s (48 atoms, 50 k-points, cell with vacuum) on 16 vCPUs (AMD EPYC), summing to 6.5 min.", "Together these used 5.6 vCPU-hours.", "These runs were for 5 cuts of its faces together."]}}